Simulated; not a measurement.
{"formula": "LaCrSi3", "space_group": "P6_3/mmc", "property": "magnetocrystalline anisotropy and orbital moments", "method": {"name": "r²SCAN with spin–orbit coupling, in the projected form, by second variation, summed by tetrahedra", "program": "dft", "known_error": "On 20 ferromagnetic metals in our tests, given their measured structures and orders, it had the measured easy direction for 16 and the anisotropy constant within a factor of two for 10, but another order can reverse its sign. r²SCAN has no unique form for spins that can tilt. On 60 random magnets with small cells, in the DFT code but with smearing, older PAW data and coarser k-meshes, the spin–orbit part in its multicollinear form, which we trust less, differed from the projected form's by a median of 21%, and had the other sign for 6. In the projected form, second variation came within 10% of self-consistent runs for 56 of the 58 of those that had both."}, "notes": ["The anisotropy field is 2K/M, the magnetic hardness is √(K/μ₀M²), and the bound on the energy product is for a coercivity as large as that field.", "The anisotropy is for 0 K, and includes the dipolar energy. We haven't tested the orbital moments against measurements.", "The remaining notes are on the crystal's structure and ground state.", "r²SCAN puts the magnetic metals Cr, Fe and Co too low in energy beside many of their compounds, so one that has been made can seem unstable, most of all where that element is among its competing phases.", "r²SCAN can give a metal moments that are too large, or that the real one lacks, and can choose the wrong order."], "caution": "The crystal's structure or ground state is in some doubt; see the notes after the results.", "structure": {"cell": {"a": 5.999, "c": 5.74}, "sites": [["La", "2c", "1/3", "2/3", 0.25], ["Cr", "2a", 0, 0, 0], ["Si", "6h", 0.8025, 0.605, 0.25]], "relaxed_in": "r²SCAN", "starting_structure": "a guess, made by putting other elements into another crystal's structure, and relaxing or resizing it with learned potentials"}, "values": {"anisotropy_constant_MJ_per_m3": 0.21, "anisotropy_energy_meV_per_magnetic_atom": 0.11, "easy_axis": "c", "direction_is_clear_of_the_k_point_error": true, "anisotropy_field_T": 2.2, "magnetic_hardness_parameter": 2.18, "bound_on_the_energy_product_kJ_per_m3": 11, "spin_magnetisation_T": 0.23, "orbital_moments_μB": {"spins along c": {"La": -0.007, "Cr": 0.002}, "spins along a": {"La": -0.003, "Cr": 0.004}}}, "ground_state": {"method": "r²SCAN", "program": "dft", "energy_above_hull_meV_per_atom": 53, "magnetic_order": "ferromagnetic", "kind_of_order_is_decided_in_this_method": false}, "notes_on_the_results": {"notes": ["Spin–orbit coupling is added to the collinear state by second variation. In r²SCAN the spin moments within atomic spheres are La −0.07, Cr 2.04, Si −0.06 μB.", "The easy axis is c. Spins at right angles to it, along a, cost 0.115 meV per magnetic atom more, so K = 0.205 MJ/m³, to within about 0.005 from the k-points and how they are summed.", "In meV per magnetic atom, the energy along a less that along c is made of +0.083 from spin–orbit coupling in second variation with smearing, +0.001 from removing the smearing and +0.030 from the dipolar fields between the atoms (without a sample's shape). Half the change in each element's spin–orbit energy is La +0.056, Cr +0.032, Si −0.005. That splits what two elements cause together equally between them, and would add up to the first part if second order were exact.", "Orbital moments are means over a site's atoms, projected on orthogonalised (Löwdin) atomic orbitals, in second variation, and positive where parallel to the atom's spin.", "The dipolar part is summed over the spin density of the run without spin–orbit coupling. It leaves out each atom's field on itself, taking an atom to be all the points that lie nearest to it. With touching spheres as the atoms, it would be +0.029 meV per magnetic atom, in place of +0.030.", "In its projected form, r²SCAN sees the spin density only along the direction that is being tested, so a tilt of the spins away from that direction has no exchange field.", "The finest k-mesh has 2,744 points. The directions' energies are summed on it by tetrahedra, which have no smearing but converge more slowly with the k-mesh. The density, the spin and orbital moments and the elements' shares have a Gaussian smearing of 0.1 eV. The PAW data and the cutoff, of 528 eV, are the defaults of the DFT code.", "The remaining notes are on the crystal's structure and ground state.", "The magnetic order is undecided, since the lowest states are too close to rank with confidence."]}, "run_times": {"this_property": ["r²SCAN single point (10 atoms, 7×7×7 k-mesh, spin-polarised): 26 s on 4 vCPUs (Intel Xeon).", "NumPy and SciPy, dipolar sum over the spin density: 10 s on 4 vCPUs (Intel Xeon).", "r²SCAN single point with force-theorem magnetic anisotropy, continued from the converged state (10 atoms, 7×7×7 k-mesh, 14×14×14 k-mesh for the non-self-consistent bands, spin-polarised): 3.6 min on 4 vCPUs (Intel Xeon).", "Together these used 17 vCPU-minutes."]}}